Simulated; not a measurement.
{"formula": "Sr3Mg2", "space_group": "P4/mbm", "property": "Bader charges", "method": {"name": "r²SCAN, with Bader's analysis of the density", "program": "our DFT code", "known_error": "In our tests on over 100 crystals, our DFT code's and VASP's mean charges of an element differed by 0.01 e in the median, and by about 0.3 e at most, in perchlorates, where our DFT code's match a calculation with all the electrons."}, "notes": ["Sites are numbered by element in the order of the structure's list, and are given only where an element's atoms differ by 0.05 e or more.", "A Bader charge is not an oxidation state: in a salt it's usually smaller, and in an alloy it also counts how the atoms share the space.", "Our own script averages the atoms' charges, and gives any maximum of the density on a bond between two like atoms of a non-metal or metalloid to those atoms.", "Electrons between the atoms, as in an electride, count as an atom's unless the density has a maximum there."], "caution": "The crystal's structure or ground state is in some doubt; see the notes after the results.", "structure": {"cell": {"a": 9.351, "c": 4.884}, "sites": [["Sr", "2a", 0, 0, 0], ["Sr", "4h", 0.1696, 0.6696, 0.5], ["Mg", "4g", 0.3798, 0.8798, 0]], "relaxed_in": "r²SCAN", "starting_structure": "a calculated one from the Alexandria database"}, "values": {"mean_charges_e": {"Sr": 1.02, "Mg": -1.54}, "charges_of_unlike_sites_e": {"Sr1": 0.77, "Sr2": 1.15}, "mean_basin_volumes_Å3": {"Sr": 31.4, "Mg": 59.6}}, "ground_state": {"method": "r²SCAN", "program": "our DFT code", "energy_above_hull_meV_per_atom": 56, "magnetic_order": "none"}, "notes_on_the_results": {"notes": ["The remaining notes are on the crystal's structure and ground state.", "Another structure of this formula, one from Alexandria in space group P4/mmm, lies 22 meV per atom below the crystal."]}, "run_times": {"this_property": ["Our DFT code, r²SCAN single point with Bader charges (10 atoms, 250 k-points): 28 s on 4 vCPUs (Intel Xeon)."]}}